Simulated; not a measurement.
{"formula": "RbLuSe2", "space_group": "R-3m", "property": "orbital make-up of the electronic states", "method": {"name": "r²SCAN+rVV10, with Löwdin's projections of the states", "program": "our DFT code", "known_error": "In our tests on 61 crystals, our DFT code and VASP agreed within 0.05 eV on a centre and 1 point on a share nine times in ten, but another choice of orbitals often changes a share by 10 to 60% of itself, and typically moves a centre by 0.1 eV, or by 0.3 for an early metal's d and 0.7 for a metal's p."}, "notes": ["Our DFT code projects the states on free atoms' orbitals, made orthogonal by Löwdin's method, and our own script averages over energy, so counts and shares are approximate.", "A shell's centre is the mean energy of the middle 80% of its filled states, over all its element's atoms, and its marks are the means around their 10% and 90% points. Its count includes its share of the bonds, so a formally empty shell has one too.", "Energies are from the valence-band top, and states are counted down to −12 eV, or −17 for Rb 4p, Lu 5d and Se 4p. A shell may have gaps between its marks, so its centre is a mean and needn't be a level. Weight in a distant band can pull a mark far out, and the centre too.", "The shares of the highest filled and the lowest empty state are means over any states that are degenerate with them. Those within 0.3 eV can differ, since a flatter band nearby can outweigh that state.", "The rest of the states lies in shells that aren't named, such as most elements' outer s, or in no orbital, as between the atoms. Most metals' empty p shells aren't projected on, so their neighbours' counts and shares take in part of that weight.", "The d shell of Lu is wide enough to take in part of the neighbours' states, so its weight in the filled states can be too high.", "r²SCAN puts Lu's filled 4f levels too high, so their centre is too shallow.", "These states are calculated without spin–orbit coupling, which would split Lu 4f, Rb 4p and Se 4p.", "The remaining notes are on the crystal's structure and ground state.", "The gap in r²SCAN+rVV10 is typically 20 to 30% too narrow, by our tests."], "values": {"filled_shells": {"Rb 4p": {"electrons_per_atom": 6.0, "centre_eV": -10.73, "lower_mark_eV": -11.2, "upper_mark_eV": -10.5}, "Lu 5d": {"electrons_per_atom": 1.8, "centre_eV": null, "lower_mark_eV": null, "upper_mark_eV": -1.3}, "Lu 4f": {"electrons_per_atom": 14.0, "centre_eV": -4.17, "lower_mark_eV": -4.2, "upper_mark_eV": -4.2}, "Se 4p": {"electrons_per_atom": 4.9, "centre_eV": -1.75, "lower_mark_eV": -3.1, "upper_mark_eV": -0.7}}, "shares_within_0.3_eV_of_the_valence_band_top_percent": {"Se 4p": 94, "Lu 5d": 3, "Lu 4f": 1, "the rest": 2}, "shares_within_0.3_eV_of_the_conduction_band_bottom_percent": {"Lu 5d": 70, "Se 4p": 7, "the rest": 23}, "shares_of_the_highest_filled_state_percent": {"Se 4p": 98, "Lu 4f": 1, "the rest": 1}, "shares_of_the_lowest_empty_state_percent": {"Lu 5d": 71, "Se 4p": 6, "the rest": 24}}, "structure": {"cell": {"a": 4.113, "c": 23.645}, "sites": [["Rb", "3a", 0, 0, 0], ["Lu", "3b", 0, 0, 0.5], ["Se", "6c", 0, 0, 0.2314]], "relaxed_in": "r²SCAN+rVV10", "starting_structure": "a measured one from the Crystallography Open Database"}, "ground_state": {"method": "r²SCAN+rVV10", "program": "our DFT code", "energy_above_hull_meV_per_atom": 0, "magnetic_order": "none"}, "notes_on_the_results": {"notes": ["Part of Lu 5d lies far down, among the s bands, which pull its lower mark down to −11.9 eV, and can pull its centre too, which comes out at −3.22 eV, so neither is given as a value.", "The highest energy at which Rb 4p holds most of the states is −10.30 eV, and the next band begins 6.05 eV above that."]}, "run_times": {"this_property": ["Our DFT code, r²SCAN+rVV10 single point with density of states (4 atoms, 7×7×7 k-mesh, 16×16×16 k-mesh for the density of states): 12 s on 16 vCPUs (AMD EPYC)."]}}